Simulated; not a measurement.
{"formula": "Pb2NbO2(SeO3)2Cl", "space_group": "P2_1", "property": "relaxed structure and ground state", "method": {"name": "vdW-DF-cx", "program": "VASP 6.6.1", "in_general": "The crystal is relaxed with density functional theory in VASP, a plane-wave PAW code, using vdW-DF-cx, a nonlocal van der Waals functional, with spin. DFT starts from a learned potential's guess (PET-MAD or PET-OMat) where that lies near the starting structure, and from the starting structure too where the guess goes far. A few collinear magnetic orders are tried wherever a moment survives, and the relaxation keeps the starting symmetry unless such an order lowers it. All this is at 0 K, for perfectly ordered crystals, without zero-point energy, spin–orbit coupling or a Hubbard U. VASP gives the energies, forces and stresses, and our own optimiser moves the atoms and the cell, with the stress corrected for the finite cutoff.", "caveats": ["Spin–orbit coupling, which is left out, may narrow this gap. In our tests on 186 insulators with lead, pooled over methods from PBE and r²SCAN to hybrids and G₀W₀, it took 0.3 eV off the gap in the median, and up to 1.4."]}, "structure": {"cell": {"a": 8.454, "b": 5.419, "c": 10.7, "beta": 111.33}, "sites": [["Pb", "2a", 0.185, 0, 0.2025], ["Pb", "2a", 0.3036, 0.4607, 0.5198], ["Nb", "2a", 0.3416, 0.4651, 0.9346], ["Se", "2a", 0.1215, 0.9626, 0.7978], ["Se", "2a", 0.4891, 0.4504, 0.2739], ["Cl", "2a", 0.136, 0.9409, 0.4586], ["O", "2a", 0.089, 0.4074, 0.2689], ["O", "2a", 0.1197, 0.2423, 0.8806], ["O", "2a", 0.1767, 0.7542, 0.935], ["O", "2a", 0.3188, 0.3815, 0.1282], ["O", "2a", 0.3299, 0.5408, 0.7687], ["O", "2a", 0.4217, 0.7095, 0.3339], ["O", "2a", 0.4402, 0.2287, 0.3735], ["O", "2a", 0.4634, 0.1504, 0.955]], "relaxed_in": "vdW-DF-cx", "starting_structure": "a measured one from the Crystallography Open Database", "before_relaxation": {"space_group": "P2_1", "cell": {"a": 8.511, "b": 5.415, "c": 10.73, "beta": 111.75}, "sites": [["Pb", "2a", 0.1832, 0, 0.1984], ["Pb", "2a", 0.3039, 0.458, 0.5168], ["Nb", "2a", 0.341, 0.4547, 0.9334], ["Se", "2a", 0.1165, 0.9561, 0.7982], ["Se", "2a", 0.4852, 0.449, 0.2735], ["Cl", "2a", 0.1339, 0.9346, 0.4528], ["O", "2a", 0.0914, 0.4043, 0.267], ["O", "2a", 0.1236, 0.2253, 0.8846], ["O", "2a", 0.174, 0.7423, 0.9293], ["O", "2a", 0.3194, 0.3875, 0.1291], ["O", "2a", 0.3281, 0.5164, 0.7678], ["O", "2a", 0.4209, 0.701, 0.3358], ["O", "2a", 0.44, 0.2256, 0.3682], ["O", "2a", 0.4679, 0.1475, 0.9633]]}}, "values": {"volume_Å3_per_atom": 16.31, "density_g_per_cm3": 6.03, "formation_energy_eV_per_atom": -1.502, "band_gap_eV": 2.42, "least_direct_gap_eV": 2.52, "magnetic_order": "none"}, "measured": ["Measured at an unlisted temperature: a = 8.511 Å, b = 5.415 Å, c = 10.730 Å and β = 111.75° (Cao et al., Chemical Communications, 2013; COD 7109946). The relaxed volume is 0.6% smaller. In the measured cell, the relaxed fractional coordinates put every atom within 0.10 Å of its measured place."], "notes_on_the_results": {"notes": ["Relaxed Pb₂NbO₂(SeO₃)₂Cl: space group P2_1, 28 atoms in the primitive cell, 16.31 Å³ per atom, 6.03 g/cm³", "Neighbours: Pb1 has 5 O at 2.53 to 2.78 Å and 1 Cl at 2.93 Å [2 more O at 3.14 to 3.18 Å]. Pb2 has 6 O at 2.51 to 2.87 Å and 2 Cl at 2.92 and 3.11 Å. Nb has 6 O at 1.79 to 2.20 Å [NbO₆ octahedron, uneven bonds, angles 77 to 102°]. Se1 and Se2 have 3 O at 1.69 to 1.77 Å [SeO₃ trigonal pyramid]. Cl has 3 Pb (1 at 2.92, 1 at 2.93 and 1 at 3.11 Å). O1 has 1 Se at 1.69 Å and 2 Pb at 2.54 and 2.65 Å. O2 and O4 have 1 Se at 1.74 to 1.76 Å, 1 Nb at 2.13 to 2.20 Å (Se–O–Nb 117 to 118°) and 1 Pb at 2.62 to 2.78 Å. O3 has 1 Se at 1.77 Å and 1 Nb at 2.10 Å (Se–O–Nb 117°). O5 has 1 Nb at 1.79 Å and 1 Pb at 2.63 Å (Nb–O–Pb 157°). O6 and O7 have 1 Se at 1.72 to 1.75 Å and 3 Pb at 2.51 to 2.87 Å. O8 has 2 Nb at 1.92 and 1.96 Å (145° apart). The shortest Nb–Nb distance is 3.71 Å.", "Formation energy: −1.502 eV per atom, from fcc Pb (space group Fm-3m), bcc Nb (space group Im-3m), trigonal Se (space group P3_121), Cl₂ molecules and O₂ molecules.", "Magnetism: no moments survive from a start with parallel spins.", "Band gap (vdW-DF-cx): 2.42 eV, indirect, from a point near k = (0.03, 0.42, −0.47) to Γ. The least direct gap is 2.52 eV, at the zone-boundary point k = (0, 0, 0.5). Spin–orbit coupling, which is left out, may narrow this gap. In our tests on 186 insulators with lead, pooled over methods from PBE and r²SCAN to hybrids and G₀W₀, it took 0.3 eV off the gap in the median, and up to 1.4. Here k is in the reciprocal axes of the conventional cell."]}, "run_times": {"this_calculation": ["The learned potential PET-MAD, first guess at the structure, which DFT may not use (28 atoms): 14 s on 4 vCPUs (AMD EPYC).", "VASP, vdW-DF-cx single point (28 atoms, 12 k-points, spin-polarised, light settings): 2.6 min on 32 vCPUs (AMD EPYC).", "The learned potential PET-OMat, finite-difference Hessian to precondition DFT's relaxation, 2 runs (28 atoms): 14 to 20 s each on 4 vCPUs (AMD EPYC).", "VASP, vdW-DF-cx relaxation, 2 runs (28 atoms): 11 min (50 k-points, 3 steps) and 12 min (12 k-points, 9 steps) on 32 vCPUs (AMD EPYC).", "VASP, vdW-DF-cx single point with band energies (28 atoms, 24 k-points, bands at 98 k-points): 11 min on 32 vCPUs (Intel Xeon).", "Together these used 20 vCPU-hours."]}}